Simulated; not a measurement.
{"formula": "Pr2NiO4", "space_group": "I4/mmm", "property": "infrared spectrum", "method": {"name": "r²SCAN+U (U = 2.4 eV on Ni), from the harmonic vibrations at Γ and the Born charges, with those charges from Berry phases, and with the electronic permittivity in HSE06", "program": "our DFT code", "known_error": "In our tests of r²SCAN on 200 measured infrared and Raman lines of 41 crystals, half of the frequencies were within 1.6% and nine in ten within 7%, soft ones worst, but no intensity was compared with a measurement; none of those tests used our PAW files with 4f in the core or was on a magnet."}, "notes": ["In our tests HSE06's electronic permittivity was 5% below the measured one in MnO, and 7 to 25% below PBEsol+U's in four oxides.", "By symmetry, the optical modes are 2A1g + 2Eg, seen in Raman spectra alone; 3A2u + 4Eu, seen in infrared spectra alone; and B2u, seen in neither.", "Only a few kinds of bond are examined in naming a mode's motion, so it may also stretch others.", "The magnetic order has less symmetry than the atoms, and the modes are averaged over its domains, so any splitting that it causes is left out.", "The lines are at their harmonic, transverse frequencies. Stability away from Γ wasn't calculated. Intensities are areas, averaged over directions and for a mole of the formula as it's written. A relative one has the largest as 100, and is null where symmetry forbids the line. Brackets give the direction of the field that is absorbed. Only the main shares of the kinetic energy are given.", "The remaining notes are on the crystal's structure and ground state.", "A real form can lie above another if it is made at high pressure or temperature. DFT can also misrank two forms, as r²SCAN puts rutile above anatase, and hcp Co above bcc.", "Pr is calculated as trivalent, with its 4f electrons held in the core, so their moment and levels are left out. Its PAW file is pslibrary's, regenerated with an added f projector that was set by agreement with VASP.", "Pr's filled 4f level can really lie above the anions' bands, and narrow the gap greatly.", "In our tests on oxides of divalent Mn or Ni, the gap in r²SCAN with a U was mostly too narrow, by up to 1.8 eV.", "r²SCAN+U can choose the wrong magnetic order, or give one to a crystal that really has none."], "caution": "The crystal's structure or ground state is in some doubt; see the notes after the results.", "values": {"infrared_active_lines": 7, "strongest_line_cm-1": 284, "its_intensity_km_per_mol": 2041, "total_intensity_km_per_mol": 5350, "highest_polar_longitudinal_frequency_cm-1": 743, "lines": [{"frequency_cm-1": 75, "symmetry": "Eg", "relative_intensity": null, "raman_active": true, "kinetic_energy": "Pr 94%"}, {"frequency_cm-1": 99, "symmetry": "Eu (⊥ c)", "relative_intensity": 70, "raman_active": false, "kinetic_energy": "O 72%, Pr 19%"}, {"frequency_cm-1": 159, "symmetry": "A2u (∥ c)", "relative_intensity": 0, "raman_active": false, "kinetic_energy": "Ni 82%, Pr 18%"}, {"frequency_cm-1": 216, "symmetry": "Eu (⊥ c)", "relative_intensity": 0, "raman_active": false, "kinetic_energy": "Ni 49%, O 41%"}, {"frequency_cm-1": 234, "symmetry": "Eg", "relative_intensity": null, "raman_active": true, "kinetic_energy": "O 94%"}, {"frequency_cm-1": 242, "symmetry": "A1g", "relative_intensity": null, "raman_active": true, "kinetic_energy": "Pr 100%"}, {"frequency_cm-1": 280, "symmetry": "B2u", "relative_intensity": null, "raman_active": false, "kinetic_energy": "O 100%"}, {"frequency_cm-1": 284, "symmetry": "A2u (∥ c)", "relative_intensity": 100, "raman_active": false, "kinetic_energy": "O 84%"}, {"frequency_cm-1": 363, "symmetry": "Eu (⊥ c)", "relative_intensity": 55, "raman_active": false, "kinetic_energy": "O 86%"}, {"frequency_cm-1": 474, "symmetry": "A1g", "relative_intensity": null, "raman_active": true, "kinetic_energy": "O 100%", "motion": "stretches Ni–O"}, {"frequency_cm-1": 509, "symmetry": "A2u (∥ c)", "relative_intensity": 10, "raman_active": false, "kinetic_energy": "O 99%"}, {"frequency_cm-1": 709, "symmetry": "Eu (⊥ c)", "relative_intensity": 27, "raman_active": false, "kinetic_energy": "O 84%, Ni 16%", "motion": "stretches Ni–O"}]}, "structure": {"cell": {"a": 3.849, "c": 12.441}, "sites": [["Pr", "4e", 0, 0, 0.3645], ["Ni", "2a", 0, 0, 0], ["O", "4c", 0, 0.5, 0], ["O", "4e", 0, 0, 0.1767]], "relaxed_in": "r²SCAN+U (U = 2.4 eV on Ni)", "starting_structure": "a calculated one from the Materials Project"}, "ground_state": {"method": "r²SCAN+U", "program": "our DFT code", "energy_above_hull_meV_per_atom": 21, "magnetic_order_without_4f_moments": "antiferromagnetic"}, "notes_on_the_results": {"notes": ["The Born charges, as means over directions and each element's atoms, are 4.04 for Pr, 1.76 for Ni and −2.46 for O. A line's dipole needn't follow from the mean Born charges, since their principal values run from −3.23 to −2.22 for O.", "The remaining notes are on the crystal's structure and ground state.", "Another structure of this formula, a measured one (COD 1006010) in space group Cmce, lies 8 meV per atom below the crystal."]}, "run_times": {"this_property": ["Our DFT code, r²SCAN+U finite-difference Γ-point phonons with their ground state (14 atoms, 96 k-points, spin-polarised): 7.4 min on 16 vCPUs (AMD EPYC).", "Our DFT code, r²SCAN+U single point with Berry-phase polarisation, 11 runs (14 atoms, 6×6×6 k-mesh, spin-polarised): 8 to 31 s each on 16 vCPUs (AMD EPYC), summing to 3.6 min.", "Our DFT code, HSE06 single point (14 atoms, 36 k-points, spin-polarised): 1.7 min on 16 vCPUs (AMD EPYC).", "Our DFT code, HSE06 DFPT permittivity and Born charges with their ground state (14 atoms, 36 k-points, spin-polarised): 7.5 min on 32 vCPUs (AMD EPYC).", "Together these used 7.4 vCPU-hours."]}}